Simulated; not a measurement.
{"material": "amorphous SiO₂/largely crystalline HfO₂ with an oxide layer of 75% Ti and 25% Hg", "family": "dipole layers between amorphous silica and largely crystalline hafnia", "design": {"dopant": "Ti", "codopant": "Hg", "share": 25}, "added_cations_1e14_per_cm2": {"Hg": 1.81, "Ti": 5.44}, "method": "Learned potentials made this structure. NEP89 quenched the two films, and PET-MAD relaxed them, and then, with every mass set to 25 u, melted the middle of the stack at 5000 K, held it at 3200 K for 4.5 ps, cooled it to 1400 K in 9 ps and then to 100 K, and relaxed it. r²SCAN at 500 eV (PAW, Γ point, dipole correction) then relaxed it for up to 12 steps, towards 0.12 eV/Å. Atoms tagged 0 stayed where the potentials put them, and those tagged 2 moved as one body. The undoped stacks' and crystalline oxides' values were calculated beforehand in the DFT code, with the same PAW files. A threshold shift is the vacuum step of a blank, which is the same stack with a layer of HfO₂, less this stack's.", "check_against_measurements": "This method missed its check: for six elements, differences between mean shifts were 0.32 V off, where 0.25 was allowed and predicting no change gives 0.44. That supports a large change's direction, and not its size. The other quantities are unchecked. No measured shift was compared for Hg. Measured with Ti alone, in other stacks: about +0.25 V for 1 nm of its oxide (Maeng et al., Applied Physics Letters 96, 082905, 2010).", "limits": "There is no silicon channel, gate metal or fixed charge, and the layer was put at the interface by hand. The potentials have no explicit long-range electrostatics. PET-MAD's energies favour large dipoles more than r²SCAN's do, so it probably exaggerates differences between layers. The slab's free faces can set its gap. The melt's height is fixed by an assumed volume for each oxide, which the added thickness mostly repeats.", "note": "This is one small glass. Its step scatters from glass to glass by 0.6 to 1.2 V, depending on the layer, so only the mean of many is a prediction. A state's shares are as the DFT code divides it among the atoms, and another division would give other shares.", "zero_of_the_shifts": "The blank only adds HfO₂ to HfO₂, which should shift nothing, yet its vacuum step lies 0.26 ± 0.05 V from that of the stack with no layer, for an unknown cause. So the zero of these shifts is unsure by about that much, and those from the blank were mostly more negative than the measured ones.", "threshold_shift_of_all_cells_V": {"mean": -0.39, "standard_error": 0.068, "cells": 112, "mean_from_the_stack_with_no_layer": -0.12}, "r2SCAN": {"vacuum_step_hafnia_less_silica_eV": -2.553, "slab_gap_eV": 3.073, "highest_filled_state_shares": {"Si": 0.03, "O": 0.91, "Hf": 0.01, "Ti": 0.0, "Hg": 0.06}, "lowest_empty_state_shares": {"Si": 0.0, "O": 0.31, "Hf": 0.04, "Ti": 0.43, "Hg": 0.22}, "threshold_shift_V": 1.16, "largest_force_left_eV_per_angstrom": 0.175, "dopants": {"Hg": {"effective_coordination_number": 2.0, "oxygen_bond_angstrom": 2.008, "share_of_its_oxygens_on_Si": 0.25, "share_of_its_oxygens_on_Hf": 0.75}, "Ti": {"effective_coordination_number": 4.2, "oxygen_bond_angstrom": 1.856, "share_of_its_oxygens_on_Si": 0.15, "share_of_its_oxygens_on_Hf": 0.6}}, "Si_O_Si_bridges": 46, "oxygens_on_one_Si": 4, "O_O_bonds": 0}, "structure_from_the_learned_potentials": {"cell_angstrom": [10.5, 10.5, 29.0], "elements": "Si O O O O O O O O O Si Si O Si O O O O O Si O O Si Si Si O O Si O O O O O Si Si Si Si O O O Si O Si O O Si O Si O O O O O O O Si Si O O Si O Si Si O O Si O O O O O Si Hf Hf O Hf Hf O O O Hf O Hf O O O O O O O O O O O Hf Hf O O O O O O O O O O O Hf O O O Hf O Hf Hf O Hf O O Hf O Hf Hf O O Hf O O Hf O O Hf Hf O Hf O O O Hf O Hf O O Hf O O O Ti O O Ti O O O Ti Ti O O Ti Hg O Ti O Hg O O", "tags": "0100100000001111101000011001101000111101010101101010101100100110000111101112121222122222222111221122211212211212121112121222111221112121111212211111111111111111111111", "positions_angstrom": [[1.001, 0.464, 6.25], [0.554, 9.369, 10.096], [0.733, 9.462, 5.624], [10.414, 1.648, 5.909], [2.887, 7.317, 10.068], [9.079, 9.995, 8.588], [3.467, 5.588, 7.463], [7.79, 6.24, 5.262], [2.524, 7.428, 5.637], [0.857, 7.606, 7.575], [3.625, 1.691, 6.714], [9.263, 5.832, 5.845], [6.241, 2.006, 12.315], [4.324, 7.987, 10.418], [4.758, 1.606, 10.219], [7.52, 4.18, 12.114], [7.746, 6.774, 11.47], [1.061, 4.887, 7.812], [9.356, 8.811, 12.183], [0.24, 6.236, 8.205], [2.949, 3.075, 7.201], [9.174, 3.035, 7.942], [0.988, 7.881, 5.973], [8.376, 5.302, 11.286], [2.445, 3.887, 11.234], [4.939, 6.402, 5.314], [7.831, 2.153, 5.884], [0.121, 1.658, 11.617], [0.417, 6.444, 9.808], [4.55, 7.909, 7.394], [1.263, 2.829, 11.698], [6.599, 3.22, 7.942], [0.977, 0.293, 7.856], [2.572, 4.368, 8.075], [7.657, 2.597, 11.759], [0.01, 0.027, 9.11], [1.612, 6.75, 10.9], [7.454, 9.163, 10.457], [10.41, 6.859, 5.253], [4.564, 7.89, 12.0], [3.802, 6.824, 6.429], [7.686, 2.358, 10.151], [9.294, 2.764, 6.318], [8.258, 4.797, 9.712], [5.089, 1.95, 6.046], [7.853, 8.357, 11.794], [2.674, 3.975, 9.626], [7.906, 3.385, 8.919], [9.143, 2.052, 12.259], [3.947, 0.714, 7.948], [3.19, 9.225, 13.894], [9.305, 6.053, 7.469], [10.404, 1.358, 10.031], [6.349, 5.993, 7.424], [2.054, 5.396, 11.701], [4.683, 2.036, 11.772], [7.565, 9.588, 8.918], [6.233, 4.165, 5.488], [1.21, 7.88, 12.022], [6.339, 5.727, 5.818], [6.504, 0.295, 8.692], [4.93, 0.39, 9.18], [0.339, 9.222, 11.701], [2.498, 0.951, 5.802], [7.126, 8.416, 7.899], [6.422, 2.822, 6.355], [9.533, 4.225, 5.593], [9.853, 5.294, 11.949], [5.502, 7.143, 9.669], [3.904, 3.482, 11.838], [4.434, 9.521, 9.892], [5.906, 7.376, 8.13], [1.75, 2.89, 19.582], [8.817, 2.828, 19.648], [8.844, 4.19, 18.105], [8.816, 6.998, 23.319], [5.372, 7.974, 19.678], [1.813, 8.252, 21.734], [3.728, 6.841, 19.714], [1.816, 0.278, 21.929], [3.565, 9.664, 22.218], [5.315, 8.252, 21.736], [7.189, 5.539, 18.404], [0.068, 5.848, 23.742], [3.565, 3.041, 23.689], [8.816, 5.526, 21.933], [0.065, 8.288, 23.691], [5.314, 3.002, 21.733], [7.061, 3.04, 23.688], [7.065, 8.291, 23.694], [3.567, 0.601, 23.743], [7.042, 2.272, 15.436], [7.383, 4.799, 16.31], [5.294, 7.71, 14.967], [3.566, 4.413, 22.218], [0.065, 9.663, 22.221], [10.094, 3.43, 15.943], [3.48, 4.862, 16.193], [0.066, 3.04, 23.687], [7.064, 0.601, 23.747], [1.816, 3.003, 21.733], [7.078, 9.411, 20.092], [9.068, 6.677, 18.352], [3.566, 5.85, 23.745], [0.063, 4.052, 20.109], [8.814, 8.252, 21.736], [5.317, 0.277, 21.929], [0.145, 0.079, 18.225], [0.056, 0.796, 16.393], [5.314, 5.527, 21.93], [0.633, 0.232, 12.302], [7.065, 9.663, 22.223], [1.4, 6.482, 18.528], [1.817, 6.998, 23.316], [5.302, 2.918, 19.556], [6.835, 10.135, 16.457], [7.056, 0.249, 18.467], [8.814, 0.276, 21.934], [3.567, 9.424, 20.091], [5.316, 1.748, 23.316], [7.062, 6.858, 20.003], [8.815, 1.749, 23.318], [5.315, 6.998, 23.319], [7.064, 5.852, 23.743], [10.478, 1.517, 19.616], [3.58, 0.268, 18.335], [7.145, 4.18, 20.044], [0.066, 0.601, 23.743], [1.816, 1.75, 23.316], [2.214, 1.795, 14.991], [0.108, 8.991, 20.018], [2.021, 8.077, 19.615], [7.064, 4.414, 22.218], [8.83, 9.651, 18.265], [0.066, 4.414, 22.217], [7.0, 1.676, 19.921], [3.35, 4.184, 19.923], [6.107, 7.21, 17.717], [8.719, 8.152, 19.644], [1.818, 5.528, 21.926], [10.492, 5.393, 17.489], [3.561, 8.292, 23.688], [8.814, 3.002, 21.734], [3.279, 5.458, 18.08], [1.574, 4.021, 17.801], [3.588, 7.461, 17.215], [5.413, 1.59, 17.833], [8.331, 3.11, 16.417], [4.02, 10.478, 16.292], [3.696, 1.079, 12.597], [5.115, 8.752, 13.505], [5.321, 0.138, 14.217], [8.376, 1.792, 17.809], [5.269, 9.51, 18.329], [3.367, 0.384, 14.272], [4.976, 8.326, 16.653], [1.871, 9.508, 18.178], [3.623, 1.698, 19.766], [5.835, 0.884, 15.825], [10.195, 5.736, 13.861], [5.295, 4.598, 18.356], [1.118, 2.244, 16.272], [6.886, 8.786, 12.984], [5.41, 4.85, 15.672], [0.057, 6.176, 15.757], [1.931, 1.547, 17.91]]}, "structure_after_r2SCAN": {"cell_angstrom": [10.5, 10.5, 29.0], "elements": "Si O O O O O O O O O Si Si O Si O O O O O Si O O Si Si Si O O Si O O O O O Si Si Si Si O O O Si O Si O O Si O Si O O O O O O O Si Si O O Si O Si Si O O Si O O O O O Si Hf Hf O Hf Hf O O O Hf O Hf O O O O O O O O O O O Hf Hf O O O O O O O O O O O Hf O O O Hf O Hf Hf O Hf O O Hf O Hf Hf O O Hf O O Hf O O Hf Hf O Hf O O O Hf O Hf O O Hf O O O Ti O O Ti O O O Ti Ti O O Ti Hg O Ti O Hg O O", "tags": "0100100000001111101000011001101000111101010101101010101100100110000111101112121222122222222111221122211212211212121112121222111221112121111212211111111111111111111111", "positions_angstrom": [[1.001, 0.464, 6.25], [0.572, 9.351, 10.077], [0.733, 9.462, 5.624], [10.414, 1.648, 5.909], [2.888, 7.284, 10.051], [9.079, 9.995, 8.588], [3.467, 5.588, 7.463], [7.79, 6.24, 5.262], [2.524, 7.428, 5.637], [0.857, 7.606, 7.575], [3.625, 1.691, 6.714], [9.263, 5.832, 5.845], [6.275, 1.989, 12.347], [4.326, 7.947, 10.393], [4.756, 1.543, 10.262], [7.56, 4.157, 12.131], [7.817, 6.745, 11.428], [1.061, 4.887, 7.812], [9.374, 8.81, 12.154], [0.24, 6.236, 8.205], [2.949, 3.075, 7.201], [9.174, 3.035, 7.942], [0.988, 7.881, 5.973], [8.418, 5.266, 11.285], [2.465, 3.854, 11.231], [4.939, 6.402, 5.314], [7.831, 2.153, 5.884], [0.141, 1.628, 11.608], [0.411, 6.435, 9.815], [4.55, 7.909, 7.394], [1.277, 2.804, 11.695], [6.599, 3.22, 7.942], [0.977, 0.293, 7.856], [2.572, 4.368, 8.075], [7.684, 2.576, 11.758], [0.014, 0.014, 9.104], [1.62, 6.719, 10.896], [7.44, 9.156, 10.462], [10.41, 6.859, 5.253], [4.574, 7.799, 11.977], [3.802, 6.824, 6.429], [7.691, 2.351, 10.152], [9.294, 2.764, 6.318], [8.279, 4.78, 9.717], [5.089, 1.95, 6.046], [7.887, 8.32, 11.766], [2.701, 3.962, 9.627], [7.906, 3.385, 8.919], [9.165, 2.021, 12.262], [3.947, 0.714, 7.948], [3.288, 9.016, 13.972], [9.305, 6.053, 7.469], [10.409, 1.341, 10.028], [6.349, 5.993, 7.424], [2.08, 5.367, 11.701], [4.712, 1.976, 11.81], [7.565, 9.588, 8.918], [6.233, 4.165, 5.488], [1.233, 7.86, 12.011], [6.339, 5.727, 5.818], [6.504, 0.295, 8.692], [4.928, 0.365, 9.177], [0.361, 9.198, 11.678], [2.498, 0.951, 5.802], [7.126, 8.416, 7.899], [6.422, 2.822, 6.355], [9.533, 4.225, 5.593], [9.898, 5.238, 11.951], [5.512, 7.111, 9.664], [3.897, 3.403, 11.872], [4.436, 9.484, 9.881], [5.906, 7.376, 8.13], [1.935, 2.224, 19.658], [9.024, 2.118, 19.732], [9.094, 3.525, 18.223], [9.014, 6.28, 23.392], [5.528, 7.311, 19.731], [2.01, 7.535, 21.808], [3.912, 6.156, 19.832], [2.014, -0.44, 22.003], [3.763, 8.947, 22.292], [5.513, 7.535, 21.81], [7.465, 4.856, 18.544], [0.266, 5.131, 23.816], [3.763, 2.324, 23.763], [9.013, 4.808, 22.006], [0.263, 7.57, 23.765], [5.511, 2.284, 21.806], [7.259, 2.323, 23.762], [7.262, 7.573, 23.767], [3.764, -0.116, 23.816], [7.219, 1.726, 15.555], [7.613, 4.19, 16.449], [5.447, 7.31, 14.933], [3.763, 3.695, 22.292], [0.263, 8.945, 22.294], [10.28, 2.934, 16.049], [3.722, 4.095, 16.306], [0.264, 2.322, 23.761], [7.262, -0.117, 23.821], [2.014, 2.285, 21.807], [7.228, 8.736, 20.135], [9.332, 6.001, 18.49], [3.764, 5.133, 23.819], [0.268, 3.348, 20.207], [9.012, 7.535, 21.81], [5.515, -0.441, 22.002], [0.361, -0.569, 18.24], [0.209, 0.253, 16.471], [5.512, 4.809, 22.003], [0.66, 0.205, 12.286], [7.263, 8.946, 22.296], [1.667, 5.861, 18.498], [2.015, 6.28, 23.39], [5.521, 2.252, 19.634], [6.872, 9.477, 16.479], [7.241, -0.407, 18.515], [9.012, -0.441, 22.007], [3.78, 8.724, 20.166], [5.514, 1.03, 23.39], [7.237, 6.189, 20.101], [9.013, 1.031, 23.392], [5.512, 6.28, 23.392], [7.261, 5.134, 23.816], [10.656, 0.808, 19.688], [3.763, -0.318, 18.324], [7.363, 3.474, 20.14], [0.264, -0.117, 23.817], [2.014, 1.032, 23.39], [2.217, 1.472, 14.988], [0.308, 8.3, 20.081], [2.222, 7.423, 19.674], [7.262, 3.696, 22.291], [9.021, 9.006, 18.32], [0.264, 3.696, 22.291], [7.216, 0.966, 20.028], [3.554, 3.493, 19.988], [6.632, 6.618, 17.749], [8.901, 7.504, 19.704], [2.016, 4.81, 22.0], [10.698, 4.788, 17.489], [3.759, 7.574, 23.762], [9.012, 2.284, 21.808], [3.504, 4.792, 18.156], [1.742, 3.368, 17.87], [4.099, 6.702, 17.337], [5.681, 0.991, 17.964], [8.542, 2.501, 16.531], [4.086, 10.466, 16.308], [3.818, 0.976, 12.695], [5.178, 8.472, 13.539], [5.442, -0.165, 14.245], [8.55, 1.142, 17.886], [5.405, 8.858, 18.321], [3.497, 0.183, 14.321], [5.5, 7.59, 16.718], [2.1, 8.854, 18.213], [3.829, 1.016, 19.816], [5.979, 0.375, 15.895], [10.291, 5.433, 13.887], [5.539, 3.994, 18.48], [1.258, 1.738, 16.39], [6.924, 8.647, 12.997], [5.643, 4.177, 15.792], [0.241, 5.654, 15.805], [2.067, 0.906, 18.013]]}, "run_times": ["melt and quench of 2 cells with the learned potential PET-MAD, 64 runs (166 atoms): 3,304 to 5,383 s each on 4 vCPUs (AMD EPYC, Intel Xeon).", "r²SCAN relaxation, 123 runs (166 atoms): 114 to 1,283 s each on 16 vCPUs (AMD EPYC, Intel Xeon).", "HSE06 single point, 4 runs (166 atoms): 434 to 530 s each on 16 vCPUs (AMD EPYC)."]}